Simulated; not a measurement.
{"series": "Loss of Cl from TaCl2Z3 as a radical, in the gas", "what_changes": "the ligand Z, which stays", "about": "These values are gathered from the members' own records, and the series may have further members that aren't given here. A pair of members is compared in the methods that have both. The methods disagree on it if two put it in opposite orders, each by more than any stated margin, and it's otherwise too close to tell if one is within that margin. Signs are counted likewise. A percentage is null where the mean size is within the margin. Agreement between methods doesn't show that they're right.", "quantities": [{"quantity": "the reaction's enthalpy at 298 K, in kJ/mol", "methods_and_checks": ["Single points, in Gaussian bases, on PBE0-D3(BJ) structures, with shared vibrational and spin–orbit terms. CCSD(T) is in a triple-zeta basis, with MP2's correction to quadruple zeta. A member may never have been made. The check that follows covers only the members that are marked as within it. On 30 measured transition metals' bond enthalpies (nearly all to F, Cl or methyl, and none of them to Zr or Hf), ωB97M-V is off by a mean of 18 kJ/mol (4.8%), and passes the marks that were set beforehand."], "members": [{"member": "TaF3Cl2 (Z = F)", "note": "It's within the check.", "ωB97M-V": 398.7, "PBE0-D3(BJ)": 401.4, "r²SCAN-D4": 414.8, "ωB97M(2)": 405.4, "CCSD(T)": 402.1}, {"member": "TaCl2(NH2)3 (Z = NH2, amido)", "note": "It's within the check.", "ωB97M-V": 410.7, "PBE0-D3(BJ)": 409.9, "r²SCAN-D4": 423.7, "ωB97M(2)": 417.6, "CCSD(T)": 413.4}, {"member": "TaCl2(NMe2)3 (Z = NMe2, dimethylamido)", "note": "It's within the check.", "ωB97M-V": 400.4, "PBE0-D3(BJ)": 400.0, "r²SCAN-D4": 415.2, "ωB97M(2)": 412.8, "CCSD(T)": 408.8}, {"member": "TaCl2(OH)3 (Z = OH, hydroxo)", "note": "It's within the check.", "ωB97M-V": 412.8, "PBE0-D3(BJ)": 414.4, "r²SCAN-D4": 425.1, "ωB97M(2)": 419.9, "CCSD(T)": 416.1}, {"member": "TaCl2(OiPr)3 (Z = OiPr, isopropoxo)", "note": "It's within the check.", "ωB97M-V": 435.6, "PBE0-D3(BJ)": 435.9, "r²SCAN-D4": 443.0, "ωB97M(2)": 443.4}], "agreement": {"margin": 4.0, "all methods": {"on_each_member's_sign": {"agree": 5, "disagree": 0}, "on_each_pair's_order": {"agree": 8, "disagree": 0, "too_close_to_tell": 2}}, "PBE0-D3(BJ) against ωB97M-V": {"on_each_member's_sign": {"agree": 5, "disagree": 0}, "on_each_pair's_order": {"agree": 8, "disagree": 0, "too_close_to_tell": 2}, "mean_difference": 0.68, "mean_absolute_difference_as_percent_of_the_mean_size": 0.3, "mean_absolute_difference_in_changes_between_members_as_percent_of_their_mean_size": 10.4}, "r²SCAN-D4 against ωB97M-V": {"on_each_member's_sign": {"agree": 5, "disagree": 0}, "on_each_pair's_order": {"agree": 8, "disagree": 0, "too_close_to_tell": 2}, "mean_difference": 12.7, "mean_absolute_difference_as_percent_of_the_mean_size": 3.1, "mean_absolute_difference_in_changes_between_members_as_percent_of_their_mean_size": 23.1}, "ωB97M(2) against ωB97M-V": {"on_each_member's_sign": {"agree": 5, "disagree": 0}, "on_each_pair's_order": {"agree": 8, "disagree": 0, "too_close_to_tell": 2}, "mean_difference": 8.18, "mean_absolute_difference_as_percent_of_the_mean_size": 2.0, "mean_absolute_difference_in_changes_between_members_as_percent_of_their_mean_size": 14.3}, "CCSD(T) against ωB97M-V": {"on_each_member's_sign": {"agree": 4, "disagree": 0}, "on_each_pair's_order": {"agree": 4, "disagree": 0, "too_close_to_tell": 2}, "mean_difference": 4.45, "mean_absolute_difference_as_percent_of_the_mean_size": 1.1, "mean_absolute_difference_in_changes_between_members_as_percent_of_their_mean_size": 32.7}}}, {"quantity": "the length of the bond that breaks, in Å", "methods_and_checks": ["Relaxed in PBE0-D3(BJ), in the DFT code. On 33 measured gas-phase bond lengths, PBE0-D3(BJ) is off by a mean of 0.009 Å (0.5%), and passes the marks that were set beforehand."], "members": [{"member": "TaF3Cl2 (Z = F)", "PBE0-D3(BJ)": 2.264}, {"member": "TaCl2(NH2)3 (Z = NH2, amido)", "PBE0-D3(BJ)": 2.35}, {"member": "TaCl2(NMe2)3 (Z = NMe2, dimethylamido)", "PBE0-D3(BJ)": 2.428}, {"member": "TaCl2(OH)3 (Z = OH, hydroxo)", "PBE0-D3(BJ)": 2.398}, {"member": "TaCl2(OiPr)3 (Z = OiPr, isopropoxo)", "PBE0-D3(BJ)": 2.426}]}]}